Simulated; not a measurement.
{"formula": "CrVO3", "space_group": "P1", "property": "relaxed structure and formation energy", "method": {"name": "r²SCAN+U (U = 1 eV on Cr and 1 eV on V)", "program": "dft", "known_error": "On oxides and halides with a U in our tests, it missed measured formation enthalpies by 0.03 eV per atom and volumes by 1% on average. Its competing phases and elements may have used any of our builds. Put on one zero, their energies agreed within 0.13 meV per atom in nine of ten, but about one magnetic run in fifty ended in another state."}, "notes": ["A learned potential took the relaxation's first steps, and DFT finished it. No distortion of lower symmetry was looked for, except any that an order of spins or orbitals brings, so the crystal may be unstable against one.", "The hull is built from a list of measured and predicted phases of these elements, in the same method. Most of those were relaxed by a learned potential and then loosely by DFT, which in a few left the potential's cell as it was.", "The energies of the metals with a U, and of O₂, F₂ and Cl₂, each have a shift that is fitted to measured formation enthalpies.", "A label such as Cr1 counts that element's sites, in the structure's order.", "The formation energy is relative to Cr's fitted energy, V's fitted energy and O₂'s fitted energy.", "Its gap is called direct or indirect in the zone of the magnetic cell, which is twice as large as the crystal's primitive cell and folds its bands.", "In our tests on oxides, the gap in r²SCAN with a U missed measured ones by 0.5 eV on average, and was about as often too wide as too narrow.", "r²SCAN+U can choose the wrong magnetic order, or give one to a crystal that really has none."], "caution": "Some of these results are doubtful; see the notes after them.", "values": {"formation_energy_eV_per_atom": -2.436, "energy_above_hull_meV_per_atom": 9, "band_gap_eV": 1.17, "gap_is_direct": true, "least_direct_gap_eV": 1.17, "density_g_per_cm3": 5.05, "volume_Å3_per_atom": 9.93, "magnetic_order": "antiferromagnetic", "kind_of_order_is_decided_in_this_method": true, "net_moment_μB_per_formula_unit": 0.0, "dimensions_of_bonding": 3, "is_polar": true, "nearest_neighbours_Å": {"V–O": 1.94, "Cr–O": 1.95}, "neighbours": {"Cr1, Cr2, Cr3 and Cr4": "6 O at 1.95 to 2.05 Å [CrO₆ octahedron, angles 80 to 100°]", "V1, V2, V3 and V4": "6 O at 1.94 to 2.09 Å [VO₆ octahedron, angles 79 to 103°]", "O1, O3 and O7": "2 Cr at 1.95 to 2.03 Å and 2 V at 1.98 to 2.08 Å", "O2 and O11": "1 Cr at 1.97 to 2.00 Å and 3 V at 1.94 to 2.07 Å", "O4 and O8": "3 Cr at 1.97 to 2.03 Å and 1 V at 1.98 to 2.06 Å", "O5, O6, O9, O10 and O12": "2 V at 1.94 to 2.09 Å and 2 Cr at 1.98 to 2.05 Å"}, "shortest_distances_of_other_pairs_Å": {"Cr–Cr": 2.69, "Cr–V": 2.72, "V–V": 2.75}, "lowest_mixture_of_other_formulas": [{"formula": "Cr2O3", "space_group": "R-3c", "share_of_atoms": 0.5, "formation_energy_eV_per_atom": -2.375, "structure_is_from": "the Materials Project"}, {"formula": "V2O3", "space_group": "C2/c", "share_of_atoms": 0.5, "formation_energy_eV_per_atom": -2.517, "structure_is_from": "the Materials Project"}], "energy_above_that_mixture_meV_per_atom": 9}, "structure": {"cell": {"a": 5.01, "b": 5.405, "c": 8.647, "alpha": 105.05, "beta": 90.01, "gamma": 117.45}, "sites": [["Cr", "1a", 0, 0, 0], ["Cr", "1a", 0.0378, 0.0836, 0.348], ["Cr", "1a", 0.2909, 0.5869, 0.0986], ["Cr", "1a", 0.7918, 0.5848, 0.6015], ["V", "1a", 0.249, 0.491, 0.7481], ["V", "1a", 0.4911, 0.9882, 0.4987], ["V", "1a", 0.549, 0.0911, 0.8494], ["V", "1a", 0.7419, 0.4897, 0.2487], ["O", "1a", 0.1984, 0.7935, 0.297], ["O", "1a", 0.238, 0.7917, 0.6483], ["O", "1a", 0.2433, 0.7926, 0.9511], ["O", "1a", 0.2926, 0.2913, 0.2028], ["O", "1a", 0.295, 0.2969, 0.8993], ["O", "1a", 0.3358, 0.2959, 0.5481], ["O", "1a", 0.7103, 0.7925, 0.8001], ["O", "1a", 0.7406, 0.7941, 0.1471], ["O", "1a", 0.7437, 0.7927, 0.4539], ["O", "1a", 0.7985, 0.2932, 0.3985], ["O", "1a", 0.7907, 0.2887, 0.7013], ["O", "1a", 0.8404, 0.2917, 0.0485]], "relaxed_in": "r²SCAN+U (U = 1 eV on Cr and 1 eV on V)", "before_relaxation": {"source": "a calculated one from the Materials Project", "space_group": "P1", "cell": {"a": 5.052, "b": 5.395, "c": 8.658, "alpha": 105.51, "beta": 90.1, "gamma": 117.71}, "sites": [["Cr", "1a", 0, 0, 0], ["Cr", "1a", 0.0422, 0.0925, 0.3499], ["Cr", "1a", 0.2964, 0.5978, 0.0999], ["Cr", "1a", 0.7946, 0.5923, 0.5993], ["V", "1a", 0.2517, 0.4962, 0.7516], ["V", "1a", 0.4923, 0.9913, 0.5029], ["V", "1a", 0.5518, 0.0965, 0.846], ["V", "1a", 0.7424, 0.4911, 0.2485], ["O", "1a", 0.1998, 0.7966, 0.2999], ["O", "1a", 0.2359, 0.7918, 0.6478], ["O", "1a", 0.2483, 0.8016, 0.9527], ["O", "1a", 0.2946, 0.2962, 0.2029], ["O", "1a", 0.297, 0.2968, 0.8992], ["O", "1a", 0.3421, 0.2998, 0.5498], ["O", "1a", 0.7082, 0.7966, 0.7991], ["O", "1a", 0.7433, 0.7971, 0.1479], ["O", "1a", 0.7453, 0.7987, 0.4542], ["O", "1a", 0.796, 0.2928, 0.3974], ["O", "1a", 0.7991, 0.3, 0.703], ["O", "1a", 0.8457, 0.2969, 0.048]]}}, "notes_on_the_results": {"notes": ["Through its 6 O, each Cr shares faces with 0 to 1 Cr and 0 to 1 V, edges with 0 to 1 Cr and 2 to 3 V, and corners with 3 to 6 Cr (Cr–O–Cr 121 to 135°) and 3 to 6 V. Through its 6 O, each V shares faces with 0 to 1 Cr and 0 to 1 V, edges with 2 to 3 Cr and 0 to 1 V, and corners with 3 to 6 Cr and 3 to 6 V (V–O–V 119 to 132°).", "Another structure of this formula, one from the Materials Project in space group C2, lies 2 meV per atom below the crystal, which counts as a tie, and has nearly the same volume.", "Occupations of the d shells' natural orbitals, out of 1 for each spin, with U = 1 eV on Cr and 1 eV on V: Cr1, majority 0.98 × 2, 0.97, 0.32, 0.31 and minority 0.24, 0.23, 0.10, 0.09 × 2; Cr2, majority 0.98 × 2, 0.97, 0.32, 0.30 and minority 0.25, 0.24, 0.11, 0.09 × 2; Cr3, majority 0.98 × 2, 0.97, 0.32, 0.30 and minority 0.24, 0.23, 0.11, 0.09 × 2; Cr4, majority 0.98 × 2, 0.97, 0.33, 0.32 and minority 0.24, 0.23, 0.11, 0.09 × 2. Other sites are left out.", "The electrons with a U may settle in several states, and this is the lowest that a search found in this cell."]}, "run_times": {"relaxation_and_ground_state": ["The learned potential PET-OMat, first guess at the structure, which DFT may not use (20 atoms): 11 s on 4 vCPUs (AMD EPYC).", "r²SCAN+U single point, 65 runs: from 19 s (20 atoms, 108 k-points, light settings) to 5.3 min (40 atoms, 128 k-points, spin-polarised) on 16 vCPUs, summing to 81 min.", "r²SCAN+U search for the lowest filling of the orbitals (20 atoms, 18 k-points, spin-polarised, light settings): 7.2 min on 4 vCPUs (Intel Xeon).", "r²SCAN+U search for the lowest filling of the orbitals (40 atoms, 9 k-points, spin-polarised, light settings): 64 s on 16 vCPUs (Intel Xeon).", "r²SCAN+U relaxation, 7 runs (spin-polarised): from 77 s to 2.8 min (both of those: 40 atoms, 30 k-points, 7 steps) on 16 vCPUs, summing to 13 min.", "r²SCAN+U single point with band energies, 2 runs (40 atoms, 128 k-points, spin-polarised): 4.2 min (bands at 29 k-points) and 4.8 min (bands at 103 k-points) on 16 vCPUs (Intel Xeon).", "Together these used 28 vCPU-hours."]}}